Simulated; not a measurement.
{"formula": "NiPt", "space_group": "C2/m", "property": "magnetic moments under pressure", "method": {"name": "r²SCAN, from cells of slightly less and more volume with the shape and atoms relaxed, at 0 K", "program": "dft", "known_error": "In our tests of r²SCAN on three strongly magnetic metals, the net moment's fall with pressure was within 12% of the measured one in two of them, but three times too small in YFe₂, and in 29 crystals whose d ln m/d ln V was 1 or more, another meta-GGA found no magnetic order in half, and typically differed by a factor of two in the rest."}, "notes": ["The values leave out spin–orbit coupling.", "The remaining notes are on the crystal's structure and ground state.", "r²SCAN can give a metal moments that are too large, or that the real one lacks, and can choose the wrong order."], "caution": "The crystal's structure or ground state is in some doubt; see the notes after the results.", "structure": {"cell": {"a": 8.835, "b": 2.71, "c": 4.486, "beta": 101.94}, "sites": [["Ni", "4i", 0.1308, 0, 0.3702], ["Pt", "4i", 0.3803, 0, 0.146]], "relaxed_in": "r²SCAN", "starting_structure": "a calculated one from the Alexandria database"}, "values": {"log_moment_slope_with_log_volume": 0.78, "hydrostatic_bulk_modulus_GPa": 224}, "ground_state": {"method": "r²SCAN", "program": "dft", "energy_above_hull_meV_per_atom": 35, "magnetic_order": "ferromagnetic"}, "notes_on_the_results": {"notes": ["With 2% less and more volume (steps of 0.02 in ln V), and the shape and atoms relaxed, in the same magnetic order, the pressure changes by +4.78 and −4.18 GPa, which is a bulk modulus of 224 GPa. Each 1% of volume changes a by 0.26%, b by 0.27% and c by 0.39%, and the angles too.", "The integral of the spin density's size, which is 0.72 μB per atom, changes by −1.55% when squeezed and by +1.57% when stretched, so d ln m/d ln V is 0.78. The net moment changes by −0.016 and +0.017 μB per formula unit.", "The remaining notes are on the crystal's structure and ground state.", "The crystal's relaxation began in space group Imma with 4 atoms in the primitive cell, and didn't keep that symmetry.", "The crystal lies 35 meV per atom above another structure of this formula, one from the Materials Project in space group P4/mmm."]}, "run_times": {"this_property": ["r²SCAN relaxation in a fixed cell, 7 runs (8 atoms, 960 k-points, spin-polarised): from 36 s (3 steps) to 2.0 min (4 steps) on 16 vCPUs, summing to 9.8 min."]}}